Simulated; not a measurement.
{"material": "amorphous Y₀.₈B₀.₂O₁.₅ on GaN", "family": "amorphous insulators on GaN and silicon carbide", "design": {"channel": "GaN", "host": "Y", "guest": "B", "share": 0.2, "nitrogen": 0}, "what": "band alignment of amorphous Y₀.₈B₀.₂O₁.₅ on GaN(0001)", "method": "The line-up is the mean of 10 stacks in r²SCAN, and the insulator's edges are the median of 6 vibrating cells in dielectric-dependent PBE0. All were quenched with the learned potential PET-MAD. The channel's edges are HSE06's, with spin–orbit coupling. The code is our DFT code, but for the channel's lattice and spin–orbit shift and the permittivity, which are VASP's. The interfaces are abrupt, with no interlayer. A stack has a gap if r²SCAN gives it over 0.3 eV at its one k-point. The others are averaged in, and the barriers are unsound if they are the majority. The optical permittivity is from r²SCAN in VASP.", "check_against_measurements": {"summary": "Barriers for holes were compared with 18 photoemission values from three groups, mostly of simple oxides on GaN. A change of insulator within one group's values was 0.63 eV off, against 1.03 eV for predicting no change, but among the metal oxides alone it was hardly better than predicting no change. Barriers for electrons failed the same check (1.6 eV off, no better than no change), and oxynitrides, the interface's own dipole and the other properties are unchecked.", "properties": {"barrier for holes": {"bar": "missed, with an error in a change of 0.63 eV, where 0.5 was allowed and predicting no change gives 1.03", "least_change_taken_as_resolved": "0.65 eV"}}, "failed": {"barrier for electrons": "an error in a change of 1.63 eV, against a bar of 0.50 and 1.60 for predicting no change"}}, "known_limit": "Against 12 measured cases on GaN and SiC, ten of this method's conduction edges were within about 0.8 eV, as often high as low. MgO's was about 3 eV too low, and that of an oxide of Al and Ti 1.5 eV too high. So a change in the barrier for electrons between insulators was no better than predicting none.", "caveats": ["By our own rule, a cell is partly crystallised if its cations' strongest Bragg peak is over half a perfect crystal's. Glassy ones have 0.15 to 0.4 of it, and some lie between.", "The hybrid's gaps of these glasses can miss those of real films by about 2 eV either way. Silica's is 9.9 eV against a measured 8.9 (Afanas'ev and Stesmans, 2000), and MgO's barriers on GaN are 2.3 eV for holes and 0.1 for electrons, against a measured 1.2 and 2.8 (Supardan and colleagues, 2019)."], "percent_of_stacks_with_a_gap": 100.0, "channel_gap_ev": 3.154, "values": {"electron_barrier_ev": 1.708, "hole_barrier_ev": 1.236, "insulator_gap_ev": 6.098, "density_g_cm3": 4.644, "optical_permittivity": 3.52}, "standard_errors_of_sampling": {"electron_barrier_ev": 0.153, "hole_barrier_ev": 0.139, "insulator_gap_ev": 0.076, "density_g_cm3": 0.03, "optical_permittivity": 0.018}, "partly_crystallised_but_counted_with_the_rest": {"stacks": "0 of 10", "cells_of_the_glass": "0 of 6"}, "definitions": "The barrier for holes is the channel's valence edge less the insulator's, and that for electrons is the insulator's conduction edge less the channel's. By our own rule, the glass's valence edge passes over one filled level for every 20 anions, which in oxides usually puts it 0.2 to 0.7 eV under the highest, and with nitrogen can put it further. Its conduction edge passes over up to as many empty levels that are spread over fewer than ten atoms.", "run_times": ["r²SCAN and HSE06 on the channel's crystal in our DFT code (4 atoms): 11 s on 16 vCPUs (Intel Xeon).", "melt, quench and vibrations of the glass with PET-MAD, 6 runs (100 atoms): 907 to 968 s each on 4 vCPUs (Intel Xeon).", "r²SCAN relaxation of the glass in our DFT code, 6 runs (100 atoms): 92 to 464 s each on 16 vCPUs (AMD EPYC, Intel Xeon).", "levels of the glass in our DFT code, once with HSE06 and twice with dielectric-dependent PBE0, 6 runs (100 atoms): 196 to 310 s each on 16 vCPUs (AMD EPYC, Intel Xeon).", "melt and quench of the insulator on the channel with PET-MAD, 10 runs (287 atoms): 517 to 1,696 s each on 16 vCPUs (AMD EPYC, Intel Xeon).", "r²SCAN relaxation of the stack in our DFT code, 10 runs (377 atoms): 477 to 1,384 s each on 16 vCPUs (Intel Xeon)."]}